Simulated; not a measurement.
{"series": "A metal's adatom takes a ligand from the terrace and desorbs (the metal and its face: Al on NiAl(110); the atoms of that element that it already has: 1; its other ligands, which are O atoms: 0; the atoms of that element on the cell's terrace: 4)", "what_changes": "the element that it takes", "about": "These values are gathered from the members' own records, and the series may have further members that aren't given here. A pair of members is compared in the methods that have both. The methods disagree on it if two put it in opposite orders, each by more than any stated margin, and it's otherwise too close to tell if one is within that margin. Signs are counted likewise. A percentage is null where the mean size is within the margin. Agreement between methods doesn't show that they're right.", "quantities": [{"quantity": "the barrier to the ligand's uptake, from the lowest earlier minimum, in eV", "methods_and_checks": ["Plane-wave PAW DFT on slabs in the DFT code, with no zero-point terms. A learned potential proposed the structures, r²SCAN+rVV10 converged them, and any other method is a single point on those. This sort of step hasn't been checked against measurements. In a related check of 14 measured bonds of H, O, Cl and I atoms to metals, r²SCAN+rVV10 overbound by a mean 12% (28% in the four with a halogen), where RPBE erred by 5%. RPBE has no dispersion term, so can put a state that dispersion binds, as it does a large adsorbed molecule, far too high. The methods' agreement is therefore also counted without it. Each member's path starts from just one arrangement. So a difference of several tenths of an eV, or as much as a barrier itself, may only reflect the side from which the ligand comes, or a missed path."], "members": [{"member": "Cl", "note": "Its own record lists a doubt. The barrier counts from before a move of 3.1 Å to the path's start, whose own saddle wasn't located. ", "r²SCAN+rVV10": 0.23, "rev-vdW-DF2": 0.21, "RPBE": 0.24}, {"member": "Br", "note": "Its own record lists a doubt.", "r²SCAN+rVV10": 0.03, "rev-vdW-DF2": 0.01, "RPBE": -0.02}], "agreement": {"margin": 0.03, "all methods but RPBE": {"on_each_member's_sign": {"agree": 1, "disagree": 0, "too_close_to_tell": 1}, "on_each_pair's_order": {"agree": 1, "disagree": 0}}, "all methods": {"on_each_member's_sign": {"agree": 1, "disagree": 0, "too_close_to_tell": 1}, "on_each_pair's_order": {"agree": 1, "disagree": 0}}, "rev-vdW-DF2 against r²SCAN+rVV10": {"on_each_member's_sign": {"agree": 1, "disagree": 0, "too_close_to_tell": 1}, "on_each_pair's_order": {"agree": 1, "disagree": 0}, "mean_difference": -0.02, "mean_absolute_difference_as_percent_of_the_mean_size": 15.4, "mean_absolute_difference_in_changes_between_members_as_percent_of_their_mean_size": 0.0}, "RPBE against r²SCAN+rVV10": {"on_each_member's_sign": {"agree": 1, "disagree": 0, "too_close_to_tell": 1}, "on_each_pair's_order": {"agree": 1, "disagree": 0}, "mean_difference": -0.02, "mean_absolute_difference_as_percent_of_the_mean_size": 23.1, "mean_absolute_difference_in_changes_between_members_as_percent_of_their_mean_size": 30.0}}}, {"quantity": "the reaction energy of the ligand's uptake, to the lowest adsorbed product found, in eV", "methods_and_checks": ["Plane-wave PAW DFT on slabs in the DFT code, with no zero-point terms. A learned potential proposed the structures, r²SCAN+rVV10 converged them, and any other method is a single point on those. This sort of step hasn't been checked against measurements. In a related check of 14 measured bonds of H, O, Cl and I atoms to metals, r²SCAN+rVV10 overbound by a mean 12% (28% in the four with a halogen), where RPBE erred by 5%. RPBE has no dispersion term, so can put a state that dispersion binds, as it does a large adsorbed molecule, far too high. The methods' agreement is therefore also counted without it."], "members": [{"member": "Cl", "note": "Its own record lists a doubt.", "r²SCAN+rVV10": -0.28, "rev-vdW-DF2": -0.3}, {"member": "Br", "note": "Its own record lists a doubt.", "r²SCAN+rVV10": -0.34, "RPBE": -0.34}]}, {"quantity": "the desorption energy of the lowest adsorbed product found, in eV", "methods_and_checks": ["Plane-wave PAW DFT on slabs in the DFT code, with no zero-point terms. A learned potential proposed the structures, r²SCAN+rVV10 converged them, and any other method is a single point on those. This sort of step hasn't been checked against measurements. In a related check of 14 measured bonds of H, O, Cl and I atoms to metals, r²SCAN+rVV10 overbound by a mean 12% (28% in the four with a halogen), where RPBE erred by 5%. RPBE has no dispersion term, so can put a state that dispersion binds, as it does a large adsorbed molecule, far too high. The methods' agreement is therefore also counted without it."], "members": [{"member": "Cl", "note": "Its own record lists a doubt.", "r²SCAN+rVV10": 3.38, "rev-vdW-DF2": 3.1, "RPBE": 2.33}, {"member": "Br", "note": "Its own record lists a doubt.", "r²SCAN+rVV10": 3.5, "rev-vdW-DF2": 3.19, "RPBE": 2.26}], "agreement": {"margin": 0.03, "all methods but RPBE": {"on_each_member's_sign": {"agree": 2, "disagree": 0}, "on_each_pair's_order": {"agree": 1, "disagree": 0}}, "all methods": {"on_each_member's_sign": {"agree": 2, "disagree": 0}, "on_each_pair's_order": {"agree": 0, "disagree": 1}}, "rev-vdW-DF2 against r²SCAN+rVV10": {"on_each_member's_sign": {"agree": 2, "disagree": 0}, "on_each_pair's_order": {"agree": 1, "disagree": 0}, "mean_difference": -0.295, "mean_absolute_difference_as_percent_of_the_mean_size": 8.6, "mean_absolute_difference_in_changes_between_members_as_percent_of_their_mean_size": 25.0}, "RPBE against r²SCAN+rVV10": {"on_each_member's_sign": {"agree": 2, "disagree": 0}, "on_each_pair's_order": {"agree": 0, "disagree": 1}, "mean_difference": -1.15, "mean_absolute_difference_as_percent_of_the_mean_size": 33.3, "mean_absolute_difference_in_changes_between_members_as_percent_of_their_mean_size": 158.3}}}, {"quantity": "the reaction energy, to the product in the gas, in eV", "methods_and_checks": ["Plane-wave PAW DFT on slabs in the DFT code, with no zero-point terms. A learned potential proposed the structures, r²SCAN+rVV10 converged them, and any other method is a single point on those. This sort of step hasn't been checked against measurements. In a related check of 14 measured bonds of H, O, Cl and I atoms to metals, r²SCAN+rVV10 overbound by a mean 12% (28% in the four with a halogen), where RPBE erred by 5%. RPBE has no dispersion term, so can put a state that dispersion binds, as it does a large adsorbed molecule, far too high. The methods' agreement is therefore also counted without it."], "members": [{"member": "Cl", "note": "Its own record lists a doubt.", "r²SCAN+rVV10": 3.1, "rev-vdW-DF2": 2.8, "RPBE": 2.01}, {"member": "Br", "note": "Its own record lists a doubt.", "r²SCAN+rVV10": 3.16, "rev-vdW-DF2": 2.87, "RPBE": 1.92}], "agreement": {"margin": 0.03, "all methods but RPBE": {"on_each_member's_sign": {"agree": 2, "disagree": 0}, "on_each_pair's_order": {"agree": 1, "disagree": 0}}, "all methods": {"on_each_member's_sign": {"agree": 2, "disagree": 0}, "on_each_pair's_order": {"agree": 0, "disagree": 1}}, "rev-vdW-DF2 against r²SCAN+rVV10": {"on_each_member's_sign": {"agree": 2, "disagree": 0}, "on_each_pair's_order": {"agree": 1, "disagree": 0}, "mean_difference": -0.295, "mean_absolute_difference_as_percent_of_the_mean_size": 9.4, "mean_absolute_difference_in_changes_between_members_as_percent_of_their_mean_size": 16.7}, "RPBE against r²SCAN+rVV10": {"on_each_member's_sign": {"agree": 2, "disagree": 0}, "on_each_pair's_order": {"agree": 0, "disagree": 1}, "mean_difference": -1.17, "mean_absolute_difference_as_percent_of_the_mean_size": 37.2, "mean_absolute_difference_in_changes_between_members_as_percent_of_their_mean_size": 250.0}}}]}